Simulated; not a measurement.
{"formula": "Co7NiSi16", "space_group": "Fm-3m", "property": "surface energy and work function", "of": {"face": "(1 0 0)", "terminations": ["8 Si, with 4 Co at 1.32 Å beneath it as cut", "Co3Ni, with 8 Si at 1.34 Å beneath it as cut"]}, "method": {"name": "r²SCAN on a slab", "program": "dft", "known_error": "In our r²SCAN tests, work functions were 0.2 eV too low on average and up to 0.7 (37 faces of 16 crystals), and five elements' mean surface energies within 21% of measurement; compounds' are untested."}, "notes": ["The slab has no spin, so any moment that Co or Ni would take up at the face is left out.", "The surface stress is rough: in our test on one face of a metal, it went from 0.8 to 1.9 N/m with the mesh and the thickness.", "The cut breaks 21.2 Co–Si (2.30 Å), 7.1 Ni–Si (2.33 Å) and 7.1 Si–Si (2.65 Å) bonds per nm², for the two new faces together.", "The slab's two sides differ, so its energy and stress are their means, and any pair of numbers is in the order of the terminations.", "The slab is bare and stoichiometric. A learned potential (PET-OMat) chose its cut and starting positions, from which r²SCAN relaxed it, with its middle held. A reconstruction may have been missed, and no other thickness was tried."], "values": {"mean_surface_energy_J_per_m2": 2.56, "work_function_eV": [4.82, 3.9], "mean_tensile_surface_stress_averaged_over_directions_N_per_m": 1.7, "outer_atoms_move_out_from_slab_middle_A": [{"Si": -0.02}, {"Co": -0.07, "Ni": -0.12}]}, "structure": {"cell": {"a": 10.639}, "sites": [["Co", "4a", 0, 0, 0], ["Co", "24d", 0, 0.25, 0.25], ["Ni", "4b", 0.5, 0.5, 0.5], ["Si", "32f", 0.1248, 0.1248, 0.1248], ["Si", "32f", 0.3737, 0.3737, 0.3737]], "relaxed_in": "r²SCAN", "starting_structure": "an ordered model of a disordered alloy, made by putting other elements into a structure from the Materials Project or the Crystallography Open Database and relaxing it with the learned potential PET-OMat", "slab": {"atoms": 48, "thickness_A": 10.6, "surface_cell": {"a": 7.52, "b": 7.52, "gamma": 90.0}}}, "ground_state": {"method": "r²SCAN", "program": "dft", "energy_above_hull_meV_per_atom": 0, "magnetic_order": "none"}, "notes_on_the_results": {"notes": ["Another cut of this face gives 2.53 J/m²."]}, "run_times": {"this_property": ["The learned potential PET-OMat, first guess at the structure, which DFT may not use (24 atoms): 10 s on 4 vCPUs (Intel Xeon).", "The learned potential PET-OMat, screening and relaxations of candidate slabs, 4 runs: from 29 s (at most 112 atoms, 1 face) to 2.2 min (at most 200 atoms, 4 faces) on 16 vCPUs, summing to 4.3 min.", "r²SCAN relaxation in a fixed cell (48 atoms, 25 k-points, cell with vacuum, 4 steps): 58 s on 4 vCPUs (AMD EPYC 9R45).", "r²SCAN relaxation in a fixed cell, 3 runs (cell with vacuum): from 24 s (48 atoms, 25 k-points, 4 steps) to 3.2 min (72 atoms, 20 k-points, 7 steps) on 16 vCPUs, summing to 4.1 min.", "r²SCAN single point, 3 runs: from 97 s (24 atoms, 704 k-points) to 5.5 min (48 atoms, 64 k-points, cell with vacuum) on 4 vCPUs, summing to 9.8 min.", "r²SCAN single point (72 atoms, 48 k-points, cell with vacuum): 5 s on one H100 GPU.", "r²SCAN single point, 3 runs: from 32 s (48 atoms, 64 k-points, cell with vacuum) to 56 s (24 atoms, 832 k-points) on 16 vCPUs, summing to 2.2 min.", "Together these used 3.6 vCPU-hours and 5 s of an H100.", "These runs were for 4 cuts of its faces together."]}}